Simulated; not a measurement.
{"formula": "La2IrS5", "space_group": "Pbam", "property": "plasma frequency and Fermi velocity", "method": {"name": "r²SCAN", "program": "The DFT code and BoltzTraP2 26.3.1", "known_error": "In our tests on 28 metals, its plasma frequencies missed the measured ones by 13% in the median and were mostly too high, most of all in the magnets Fe and FeSn, at 1.7 and 2.6 times the measured."}, "notes": ["BoltzTraP2 interpolated the bands from 288 irreducible k-points. The sums over the Fermi surface are at 300 K, without spin–orbit coupling. The plasma frequency is Drude's, unscreened. All electrons are taken to have one mean free path λ, which isn't calculated. Correlations that make electrons heavier are left out.", "These are the figures of the magnetic order that is given, and can change much with that order."], "caution": "The crystal's structure or ground state is in some doubt; see the notes after the results.", "values": {"plasma_frequency_eV": 1.63, "rms_fermi_velocity_1e5_m_per_s": 2.35, "resistivity_times_mean_free_path_1e-16_ohm_m2": 46.7, "lowest_plasma_frequency_eV": 1.27, "highest_plasma_frequency_eV": 2.14, "resistivity_times_mean_free_path_along_best_axis_1e-16_ohm_m2": 30.4, "resistivity_times_mean_free_path_along_worst_axis_1e-16_ohm_m2": 67.7, "spin_polarisation_of_current_percent": -30}, "structure": {"cell": {"a": 7.984, "b": 11.037, "c": 3.886}, "sites": [["La", "4g", 0.1027, 0.3275, 0], ["Ir", "2b", 0, 0, 0.5], ["S", "2d", 0, 0.5, 0.5], ["S", "4g", 0.1685, 0.0523, 0], ["S", "4h", 0.1171, 0.7994, 0.5]], "relaxed_in": "r²SCAN", "starting_structure": "a calculated one from the Open Quantum Materials Database"}, "ground_state": {"method": "r²SCAN", "program": "dft", "energy_above_hull_meV_per_atom": 103, "magnetic_order": "ferromagnetic", "kind_of_order_is_decided_in_this_method": false}, "notes_on_the_results": {"notes": ["The plasma frequency is 2.14 eV along c, 1.33 along a and 1.27 along b, with a root mean square of 1.63.", "The resistivity times λ is 30.4 × 10⁻¹⁶ Ω m² along c, 60.1 along a and 67.7 along b, with a harmonic mean of 46.7.", "The mean plasma frequency is 0.96 eV for the majority spin and 1.31 eV for the minority spin, which add in squares. In these sums the two spins have 0.15 and 0.25 states per eV and atom, with root-mean-square velocities of 2.27 and 2.39 × 10⁵ m/s. With one relaxation time, the current's spin polarisation is 30%, in favour of the minority spin.", "The remaining notes are on the crystal's structure and ground state.", "The magnetic order is undecided, since the lowest states are too close to rank with confidence. DFT often gives a metal weak moments that the real one lacks, so this one's may not be real.", "Spin–orbit coupling takes the ground state's density of states at the Fermi level from 0.41 to 0.60 per eV per atom. So large a change may come from a sharp peak, and is then unreliable.", "Spin–orbit coupling takes the ground state's largest spin moment from 0.29 to 0.12 μB."]}, "run_times": {"this_property": ["r²SCAN single point with band energies, 5 runs (16 atoms, 324 k-points, spin-polarised): from 81 s (bands at 120 k-points) to 4.0 min (bands at 320 k-points) on 16 vCPUs, summing to 12 min.", "BoltzTraP2, band interpolation and Boltzmann transport, 3 runs (16 atoms, 11 bands): from 3 s (50 irreducible k-points) to 4 s (288 irreducible k-points) on 4 vCPUs (Intel Xeon), summing to 10 s.", "Together these used 3.3 vCPU-hours."]}}